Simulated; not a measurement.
{"formula": "Zr2Ti4Cu3N3", "space_group": "C2/c", "property": "plasma frequency and Fermi velocity", "method": {"name": "r²SCAN", "program": "The DFT code and BoltzTraP2 26.3.1", "known_error": "In our tests on 28 metals, its plasma frequencies missed the measured ones by 13% in the median and were mostly too high, most of all in the magnets Fe and FeSn, at 1.7 and 2.6 times the measured."}, "notes": ["BoltzTraP2 interpolated the bands from 1469 irreducible k-points. The sums over the Fermi surface are at 300 K, without spin–orbit coupling. The plasma frequency is Drude's, unscreened. All electrons are taken to have one mean free path λ, which isn't calculated. Correlations that make electrons heavier are left out."], "structure": {"cell": {"a": 9.091, "b": 5.247, "c": 13.396, "beta": 103.34}, "sites": [["Zr", "8f", 0.0432, 0.0824, 0.8847], ["Ti", "8f", 0.1108, 0.4104, 0.0831], ["Ti", "8f", 0.2253, 0.4189, 0.4168], ["Cu", "4e", 0, 0.4277, 0.25], ["Cu", "8f", 0.2432, 0.1584, 0.2503], ["N", "4c", 0.25, 0.25, 0], ["N", "8f", 0.0838, 0.2514, 0.4999]], "relaxed_in": "r²SCAN", "starting_structure": "a calculated one from the Open Quantum Materials Database"}, "values": {"plasma_frequency_eV": 3.1, "rms_fermi_velocity_1e5_m_per_s": 2.78, "resistivity_times_mean_free_path_1e-16_ohm_m2": 15.1, "lowest_plasma_frequency_eV": 2.07, "highest_plasma_frequency_eV": 3.66, "resistivity_times_mean_free_path_along_best_axis_1e-16_ohm_m2": 11.2, "resistivity_times_mean_free_path_along_worst_axis_1e-16_ohm_m2": 29.1}, "ground_state": {"method": "r²SCAN", "program": "dft", "energy_above_hull_meV_per_atom": 46, "magnetic_order": "none"}, "notes_on_the_results": {"notes": ["The plasma frequency is 3.66 eV along a, 3.34 along b and 2.07 normal to the ab plane, with a root mean square of 3.10. On their own k-mesh, these sums have 0.62 states per eV and atom at the Fermi level.", "The resistivity times λ is 11.2 × 10⁻¹⁶ Ω m² at 2° from a, 13.4 along b and 29.1 at 2° from the normal to the ab plane, with a harmonic mean of 15.1."]}, "run_times": {"this_property": ["r²SCAN single point with band energies, 8 runs (24 atoms, 192 k-points): from 27 s (bands at 70 k-points) to 2.5 min (bands at 735 k-points) on 16 vCPUs (Intel Xeon), summing to 12 min.", "BoltzTraP2, band interpolation and Boltzmann transport, 4 runs (24 atoms): from 2 s (10 bands, 70 irreducible k-points) to 9 s (11 bands, 1,469 irreducible k-points) on 4 vCPUs (AMD EPYC), summing to 17 s.", "Together these used 3.2 vCPU-hours."]}}